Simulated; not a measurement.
{"formula": "FeGaIrO6", "space_group": "P-31c", "property": "dielectric response", "method": {"name": "PBEsol+U (U = 3.5 eV on Fe and 2.5 eV on Ir) perturbation theory, at 0 K", "program": "dft", "known_error": "In our tests of PBEsol on magnetic insulators, nearly all with a U, the electronic permittivity was typically 17% above the measured one (17 crystals, whose mean errors ran from 5 to 40%), and the static one typically 15% off, mostly too high, and at worst by about 43% (19, many measured at room temperature), but no tested crystal had a moment on a 4d or 5d metal."}, "notes": ["The values leave out spin–orbit coupling.", "The remaining notes are on the crystal's structure and ground state.", "A non-collinear magnetic order, of which none was calculated, may be lower.", "The ground state's band edges weren't searched for again with spin–orbit coupling, so its gap with that may be too wide. The ground state's two gaps alone don't show whether spin–orbit coupling has inverted the bands.", "With spin–orbit coupling a gap in r²SCAN+U is usually too narrow, unless the bands are inverted, so it needn't be nearer the real one than the gap without.", "The magnetic orders were compared without spin–orbit coupling, which is strong on Ir, and can change which is lowest.", "r²SCAN+U can choose the wrong magnetic order, or give one to a crystal that really has none."], "caution": "The crystal's structure or ground state is in some doubt; see the notes after the results.", "values": {"static_permittivity": null, "electronic_permittivity": null, "ionic_permittivity": null, "refractive_index": null, "principal_refractive_indices": null, "birefringence": null, "reflectance_below_the_gap": null, "electronic_polarisability_Å3_per_formula_unit": null, "static_permittivity_tensor": null, "electronic_permittivity_tensor": null, "born_charges_e": null, "infrared_active_frequencies_cm-1": null, "permittivity_that_each_adds": null, "other_optical_frequencies_cm-1": null, "highest_polar_longitudinal_frequency_cm-1": null}, "structure": {"cell": {"a": 4.989, "c": 8.651}, "sites": [["Fe", "2b", 0, 0, 0], ["Ga", "2c", "1/3", "2/3", 0.25], ["Ir", "2d", "2/3", "1/3", 0.25], ["O", "12i", 0.0059, 0.3459, 0.6292]], "relaxed_in": "r²SCAN+U (U = 2.5 eV on Fe)", "starting_structure": "a calculated one from the Alexandria database"}, "ground_state": {"method": "r²SCAN+U", "program": "dft", "energy_above_hull_meV_per_atom": 88, "magnetic_order": "antiferromagnetic"}, "notes_on_the_results": {"notes": ["No permittivity is given. In r²SCAN+U the gap is under 0.3 eV, so the crystal was relaxed again in PBEsol+U, with a U of 3.5 eV on Fe and 2.5 eV on Ir. These results are for that crystal, and the structure that is given is the one from which it began. The new cell is 0.5% smaller, and its gap on the k-mesh is 0.09 eV. In PBEsol+U the crystal has no gap, so it screens a steady field completely.", "The remaining notes are on the crystal's structure and ground state.", "In its magnetic order, a distortion strains the crystal by up to 0.3% and shifts atoms by up to 0.02 Å, which is averaged out in the structure that is given.", "The crystal has moments on Ir, which has no U, and in our tests on such compounds so narrow a gap in r²SCAN+U was typically a seventh of HSE06's."]}, "run_times": {"this_property": ["PBEsol+U single point, 6 runs (36 atoms, 24 k-points, spin-polarised): 19 to 39 s each on 4 vCPUs (AMD EPYC), summing to 3.0 min.", "PBEsol+U single point, 2 runs (36 atoms, spin-polarised): 26 s (128 k-points) and 41 s (224 k-points) on 16 vCPUs (AMD EPYC).", "PBEsol+U search for the lowest filling of the orbitals (36 atoms, 12 k-points, spin-polarised, light settings): 88 s on 4 vCPUs (AMD EPYC).", "PBEsol+U relaxation (36 atoms, 54 k-points, spin-polarised, 7 steps): 31 s on 16 vCPUs (AMD EPYC).", "PBEsol+U single point with band energies, 2 runs (36 atoms, 224 k-points, spin-polarised): 45 s (bands at 25 k-points) and 2.1 min (bands at 199 k-points) on 16 vCPUs (AMD EPYC).", "Together these used 90 vCPU-minutes."]}}